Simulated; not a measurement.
{"formula": "Ba2NiPdO5", "space_group": "Cmc2_1", "property": "plasma frequency and Fermi velocity", "method": {"name": "r²SCAN+U (U = 2.4 eV on Ni)", "program": "The DFT code and BoltzTraP2 26.3.1", "known_error": "In our tests on 28 metals, its plasma frequencies missed the measured ones by 13% in the median and were mostly too high, most of all in the magnets Fe and FeSn, at 1.7 and 2.6 times the measured."}, "notes": ["BoltzTraP2 interpolated the bands from 372 irreducible k-points. The sums over the Fermi surface are at 300 K, without spin–orbit coupling. The plasma frequency is Drude's, unscreened. All electrons are taken to have one mean free path λ, which isn't calculated. Correlations that make electrons heavier are left out.", "These figures depend on the U, and this method can leave a real Mott insulator metallic.", "These are the figures of the magnetic order that is given, and can change much with that order.", "The remaining notes are on the crystal's structure and ground state.", "r²SCAN+U can choose the wrong magnetic order, or give one to a crystal that really has none."], "caution": "Some of these results are doubtful; see the notes after them.", "values": {"plasma_frequency_eV": 1.38, "rms_fermi_velocity_1e5_m_per_s": 2.73, "resistivity_times_mean_free_path_1e-16_ohm_m2": 73.0, "lowest_plasma_frequency_eV": 0.09, "highest_plasma_frequency_eV": 2.33, "resistivity_times_mean_free_path_along_best_axis_1e-16_ohm_m2": 26.1, "resistivity_times_mean_free_path_along_worst_axis_1e-16_ohm_m2": null, "spin_polarisation_of_current_percent": -11}, "structure": {"cell": {"a": 3.469, "b": 14.97, "c": 10.446}, "sites": [["Ba", "4a", 0, 0.1145, 0], ["Ba", "4a", 0, 0.1295, 0.3822], ["Ni", "4a", 0, 0.4382, 0.2334], ["Pd", "4a", 0, 0.2104, 0.6728], ["O", "4a", 0, 0.0718, 0.658], ["O", "4a", 0, 0.2875, 0.0552], ["O", "4a", 0, 0.3087, 0.2934], ["O", "4a", 0, 0.3434, 0.6874], ["O", "4a", 0, 0.4966, 0.3917]], "relaxed_in": "r²SCAN+U (U = 2.4 eV on Ni)", "starting_structure": "a calculated one from the Alexandria database"}, "ground_state": {"method": "r²SCAN+U", "program": "dft", "energy_above_hull_meV_per_atom": 168, "magnetic_order": "ferromagnetic", "kind_of_order_is_decided_in_this_method": false}, "notes_on_the_results": {"notes": ["The plasma frequency is 2.33 eV along a, 0.54 along c and 0.09 along b, with a root mean square of 1.38.", "The resistivity times λ is 26.1 × 10⁻¹⁶ Ω m² along a, 368 along c and 19000 along b, with a harmonic mean of 73.0. A product of over 999 isn't given as a value, since it is only rough, and the k-mesh's noise can make it far too low.", "The mean plasma frequency is 0.92 eV for the majority spin and 1.03 eV for the minority spin, which add in squares. In these sums the two spins have 0.09 and 0.06 states per eV and atom, with root-mean-square velocities of 2.32 and 3.27 × 10⁵ m/s. With one relaxation time, the current's spin polarisation is 11%, in favour of the minority spin.", "A plasma frequency under 0.2 eV may be mostly the k-mesh's noise.", "Its free electrons move almost only along one direction. Such a metal often opens a gap by a Peierls distortion, which needs a larger cell or less symmetry than the relaxation allows.", "The remaining notes are on the crystal's structure and ground state.", "The magnetic order is undecided, since the lowest states are too close to rank with confidence.", "The crystal comes out as a metal with its U, which suits insulators: a U favours moments, and an order of charges or orbitals that would open a gap can be missed."]}, "run_times": {"this_property": ["r²SCAN+U single point with band energies, 5 runs (18 atoms, 540 k-points, spin-polarised): from 67 s (bands at 72 k-points) to 2.2 min (bands at 320 k-points) on 16 vCPUs (AMD EPYC), summing to 9.3 min.", "BoltzTraP2, band interpolation and Boltzmann transport, 3 runs (18 atoms, 7 bands): from 3 s (72 irreducible k-points) to 3 s (372 irreducible k-points) on 4 vCPUs (AMD EPYC), summing to 9 s.", "Together these used 2.5 vCPU-hours."]}}